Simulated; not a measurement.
{"formula": "Ba2BiInSe5", "space_group": "Cmc2_1", "property": "spontaneous polarisation and its reversal", "method": {"name": "r²SCAN+rVV10, with a search for a non-polar structure from which the Berry phase could be followed, at 0 K", "program": "The DFT code, with our own scripts for that search", "known_error": "In our tests on eight crystals a second program repeated the reference's energy within about 4 meV per atom, but those references all had sound paths to their crystals, and lay less than 200 meV per atom above them."}, "notes": ["The reference was relaxed with its symmetry held, and is given with its own axes, origin and order of sites.", "The search went on to far references, which take a large shear, or a shift of over 1.2 Å for some atom or 0.56 Å as a root mean square.", "Of two far references that were found, DFT was given only the one that a learned potential, PET-OMat, chose after relaxing each itself. No value here is the potential's.", "The values leave out spin–orbit coupling."], "caution": "Some of these results are doubtful; see the notes after them.", "values": {"spontaneous_polarisation_μC_per_cm2": null, "switching_barrier_upper_bound_meV_per_atom": null, "polar_well_depth_upper_bound_meV_per_atom": null, "ideal_switching_field_upper_bound_MV_per_cm": null, "reference_energy_above_the_crystal_meV_per_atom": 112, "reference_structure": {"space_group": "Cmcm", "cell": {"a": 4.618, "b": 19.046, "c": 12.203}, "sites": [["Ba", "8f", 0, 0.3916, 0.054], ["Bi", "4c", 0, 0.7301, 0.25], ["In", "4c", 0, 0.0902, 0.25], ["Se", "4a", 0, 0, 0], ["Se", "4c", 0, 0.5296, 0.25], ["Se", "4c", 0, 0.8668, 0.25], ["Se", "8f", 0, 0.1992, 0.0988]]}}, "structure": {"cell": {"a": 4.325, "b": 19.093, "c": 13.23}, "sites": [["Ba", "4a", 0, 0.1134, 0], ["Ba", "4a", 0, 0.129, 0.3735], ["Bi", "4a", 0, 0.2163, 0.6632], ["In", "4a", 0, 0.442, 0.2438], ["Se", "4a", 0, 0.045, 0.6322], ["Se", "4a", 0, 0.2847, 0.0177], ["Se", "4a", 0, 0.3125, 0.32], ["Se", "4a", 0, 0.3585, 0.6843], ["Se", "4a", 0, 0.4957, 0.914]], "relaxed_in": "r²SCAN+rVV10", "starting_structure": "a measured one from the Crystallography Open Database"}, "ground_state": {"method": "r²SCAN+rVV10", "program": "dft", "energy_above_hull_meV_per_atom": 0, "magnetic_order": "none"}, "notes_on_the_results": {"notes": ["No polarisation or barrier is given. The reference is a non-polar structure halfway to the reversed crystal, but it has no gap, or one under 0.15 eV, in r²SCAN+rVV10 (whose gaps are usually too narrow). Each atom is taken straight to a nearby place of its kind in the reversed copy, so routes on which a group turns far, and most on which layers slide, aren't tried.", "With no path to it, a reference this high says little of how firmly the crystal is polar, and no depth is given for the polar well.", "A far one, in space group C2/c, lies 224 meV per atom above the crystal. It gives no polarisation, since it has no gap, or one under 0.15 eV, in r²SCAN+rVV10 (whose gaps are usually too narrow).", "The remaining notes are on the crystal's structure and ground state.", "Spin–orbit coupling narrows the gap in r²SCAN+rVV10 little, if at all. In our tests on such compounds of Pb, Bi or Po, that gap was typically 20 to 30% narrower than HSE06's, which may itself be too wide."]}, "run_times": {"this_property": ["r²SCAN+rVV10 relaxation, 4 runs (18 atoms): from 25 s (20 k-points, 10 steps) to 45 s (80 k-points, 8 steps) on 16 vCPUs (AMD EPYC), summing to 2.0 min.", "r²SCAN+rVV10 single point, 2 runs (18 atoms): 20 s (180 k-points) and 29 s (192 k-points) on 16 vCPUs (AMD EPYC).", "The learned potential PET-OMat, screening of polarisation-switching paths (18 atoms, 2 paths): 32 s on 4 vCPUs (AMD EPYC).", "Together these used 47 vCPU-minutes."]}}